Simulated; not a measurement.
{"formula": "CeTa2VO8", "space_group": "C2/m", "property": "relaxed structure and formation energy", "method": {"name": "r²SCAN+U (U = 1 eV on Ce and 1 eV on V)", "program": "dft", "known_error": "On oxides and halides of Ce and uranium in our tests, it missed measured formation enthalpies by 0.04 eV per atom on average."}, "notes": ["A learned potential took the relaxation's first steps, and DFT finished it. No distortion of lower symmetry was looked for, except any that an order of spins or orbitals brings, so the crystal may be unstable against one.", "The values with spin–orbit coupling rest on a further run, with no atom moved and the spins started along c. All the others leave it out.", "The hull is built from a list of measured and predicted phases of these elements, in the same method. Most of those were relaxed by a learned potential and then loosely by DFT, which in a few left the potential's cell as it was.", "The energies of the metals with a U, and of O₂, F₂ and Cl₂, each have a shift that is fitted to measured formation enthalpies.", "A label such as O1 counts that element's sites, in the structure's order.", "The formation energy is relative to Ce's fitted energy, bcc Ta, V's fitted energy and O₂'s fitted energy.", "Our list of phases has no other structure of this formula, so none was compared.", "The electrons with a U may settle in several states, and this is the lowest that a search found in this cell. The moment on Ce is the spin alone, without the orbital moment, which opposes the spin and is usually larger.", "The formation energy isn't corrected for spin–orbit coupling.", "In our tests on oxides, the gap in r²SCAN with a U missed measured ones by 0.5 eV on average, and was about as often too wide as too narrow.", "r²SCAN+U can choose the wrong magnetic order, or give one to a crystal that really has none."], "caution": "Some of these results are doubtful; see the notes after them.", "structure": {"cell": {"a": 7.128, "b": 6.671, "c": 6.456, "beta": 91.4}, "sites": [["Ce", "2a", 0, 0, 0], ["Ta", "4i", 0.4772, 0, 0.7375], ["V", "2c", 0, 0, 0.5], ["O", "4i", 0.3124, 0, 0.5007], ["O", "4i", 0.3291, 0, 0.9855], ["O", "8j", 0.0094, 0.2106, 0.7176]], "relaxed_in": "r²SCAN+U (U = 1 eV on Ce and 1 eV on V)", "before_relaxation": {"source": "a calculated one from the Alexandria database", "space_group": "C2/m", "cell": {"a": 7.19, "b": 6.889, "c": 6.351, "beta": 90.61}, "sites": [["Ce", "2a", 0, 0, 0], ["Ta", "4i", 0.4845, 0, 0.7413], ["V", "2c", 0, 0, 0.5], ["O", "4i", 0.3166, 0, 0.4984], ["O", "4i", 0.3241, 0, 0.9946], ["O", "8j", 0.0038, 0.214, 0.7349]]}}, "values": {"formation_energy_eV_per_atom": -3.139, "energy_above_hull_meV_per_atom": 145, "band_gap_eV": 0.08, "gap_is_direct": false, "least_direct_gap_eV": 0.11, "density_g_per_cm3": 7.37, "volume_Å3_per_atom": 12.79, "magnetic_order": "ferromagnetic", "kind_of_order_is_decided_in_this_method": false, "net_moment_μB_per_formula_unit": 3.0, "band_gap_with_spin_orbit_eV": 0.07, "dimensions_of_bonding": 3, "is_polar": false, "nearest_neighbours_Å": {"Ta–O": 1.91, "V–O": 1.99, "Ce–O": 2.3}, "neighbours": {"Ce": "6 O (4 at 2.30 and 2 at 2.35 Å) [CeO₆ octahedron, angles 75 to 105°]", "Ta": "6 O at 1.91 to 2.23 Å [TaO₆ octahedron, uneven bonds, angles 71 to 109°]", "V": "6 O (4 at 1.99 and 2 at 2.23 Å) [VO₆ octahedron, uneven bonds]", "O1": "2 Ta at 1.91 and 2.17 Å and 1 V at 2.23 Å", "O2": "2 Ta at 1.94 and 2.23 Å and 1 Ce at 2.35 Å", "O3": "1 Ta at 1.95 Å, 1 V at 1.99 Å (Ta–O–V 138°) and 1 Ce at 2.30 Å"}, "shortest_distances_of_other_pairs_Å": {"Ta–Ta": 3.09, "Ce–V": 3.23, "Ta–V": 3.68, "Ce–Ta": 3.74}, "lowest_mixture_of_other_formulas": [{"formula": "CeTaO4", "space_group": "P2_1/c", "share_of_atoms": 0.5, "formation_energy_eV_per_atom": -3.61, "structure_is_from": "the Materials Project"}, {"formula": "TaVO4", "space_group": "I4_1md", "share_of_atoms": 0.5, "formation_energy_eV_per_atom": -2.959, "structure_is_from": "the Materials Project"}], "energy_above_that_mixture_meV_per_atom": 145}, "notes_on_the_results": {"notes": ["Through its 6 O, Ce shares edges with 2 V, and corners with 8 Ta. Through its 6 O, Ta shares edges with 2 Ta, and corners with 4 Ce and 4 V. Through its 6 O, V shares edges with 2 Ce, and corners with 8 Ta.", "The magnetic order is undecided, since the lowest states are too close to rank with confidence.", "Occupations of the f and d shells' natural orbitals, out of 1 for each spin, with U = 1 eV on Ce and 1 eV on V: Ce, majority 0.87, 0.06, 0.04, 0.03, 0.02, 0.01 × 2 and minority 0.04, 0.03 × 2, 0.01 × 3, 0.00; V, majority 0.98, 0.97, 0.27, 0.25, 0.17 and minority 0.22, 0.15, 0.09, 0.06 × 2.", "The band gap is indirect, from Γ to the zone-boundary point k = (1, 0, 0). Both edges of the gap belong to the majority spin. The least direct gap within one spin lies at the zone-boundary point k = (1, 0, 0). Here k is in the reciprocal axes of the conventional cell.", "Spin–orbit coupling changes the gap by at most a third, and on average narrows the direct gaps by under a third of the least one, so the bands are taken not to be inverted by it."]}, "run_times": {"relaxation_and_ground_state": ["The learned potential PET-OMat, first guess at the structure, which DFT may not use (12 atoms): 7 s on 4 vCPUs (AMD EPYC).", "r²SCAN+U single point, 5 runs (12 atoms): from 22 s to 2.4 min (both of those: 32 k-points, spin-polarised, light settings) on 4 vCPUs (Intel Xeon), summing to 4.8 min.", "r²SCAN+U single point, 16 runs (spin-polarised): from 20 s (12 atoms, 192 k-points, light settings) to 7.0 min (12 atoms, 605 k-points) on 16 vCPUs, summing to 42 min.", "r²SCAN+U search for the lowest filling of the orbitals, 2 runs (12 atoms, 18 k-points, spin-polarised, light settings): 21 s to 1.9 min each on 4 vCPUs (Intel Xeon).", "r²SCAN+U relaxation, 4 runs (spin-polarised): from 3.0 min (12 atoms, 256 k-points, 2 steps) to 27 min (24 atoms, 300 k-points, 10 steps) on 16 vCPUs (Intel Xeon), summing to 45 min.", "r²SCAN+U single point with band energies, 3 runs (12 atoms, spin-polarised): from 17 s (192 k-points, bands at 17 k-points) to 2.3 min (600 k-points, bands at 393 k-points) on 16 vCPUs, summing to 4.6 min.", "r²SCAN+U+SOC single point with band energies, 2 runs (12 atoms, 192 k-points): 69 s (bands at 17 k-points) and 7.2 min (with a search for the band edges over many further k-points) on 16 vCPUs.", "Together these used 27 vCPU-hours."]}}